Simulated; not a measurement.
{"formula": "Si2ON2", "space_group": "Cmc2_1", "property": "quasiparticle band gap", "method": {"name": "G₀W₀ from r²SCAN, without phonons or spin–orbit coupling", "program": "dft", "known_error": "In our tests on 11 crystals to which it gave over 7 eV, G₀W₀ from r²SCAN missed the measured band gap by 0.45 eV on average and by up to 0.9, and was too wide in all five oxides and too narrow in three of four fluorides."}, "notes": ["Excitons absorb light below this gap: by some tens of meV in a covalent semiconductor, by up to several tenths of an eV in an oxide, and by 1 to 4 eV where molecular ions or separate groups, such as NO₂⁻ or VO₄³⁻, hold them.", "The DFT code gives the quasiparticle levels, and our own scripts extrapolate them in plane waves and k-points and interpolate them onto a denser mesh of k-points."], "structure": {"cell": {"a": 8.885, "b": 5.502, "c": 4.856}, "sites": [["Si", "8b", 0.1768, 0.1506, 0], ["O", "4a", 0, 0.2108, 0.0513], ["N", "8b", 0.2183, 0.1241, 0.6552]], "relaxed_in": "r²SCAN", "starting_structure": "a measured one from the Crystallography Open Database"}, "values": {"band_gap_eV": 7.63, "gap_type": "direct", "valence_top_at": "Γ", "conduction_bottom_at": "Γ", "least_direct_gap_eV": 7.63, "numerical_error_eV": 0.07, "quasiparticle_weight_at_valence_top": 0.81, "quasiparticle_weight_at_conduction_bottom": 0.86, "gap_between_the_same_states_in_r²SCAN_eV": 5.61, "gap_between_the_same_states_with_bare_exchange_eV": 14.1}, "ground_state": {"method": "r²SCAN", "program": "dft", "energy_above_hull_meV_per_atom": 0, "band_gap_eV": 5.61, "magnetic_order": "none"}, "notes_on_the_results": {"notes": ["On 64 k-points, with the screening and the empty bands cut off at 100 eV, G₀W₀'s gap is an unconverged 7.20 eV. Extrapolating the mesh, from 32 and 64 points, changes that by −0.01 eV. Extrapolating the basis, by runs with harder PAW files and cutoffs of up to 260 eV on a coarser mesh, and by a remainder that is fitted to higher cutoffs in small cells, changes it by +0.44 eV. The numerical error is about ±0.07 eV, mostly from the basis."]}, "run_times": {"this_property": ["G₀W₀@r²SCAN quasiparticle energies with their ground state, 6 runs (10 atoms): from 28 s (2×2×2 k-mesh, 293 bands, 100 eV screening cutoff) to 6.4 min (2×2×2 k-mesh, 1,154 bands, 260 eV screening cutoff) on 4 vCPUs, summing to 16 min.", "r²SCAN single point with band energies (10 atoms, 72 k-points, bands at 13 k-points): 5 s on 4 vCPUs (AMD EPYC).", "Together these used 62 vCPU-minutes."]}}